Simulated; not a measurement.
{"formula": "Zr0.938Cr0.062O2", "space_group": "P2_1/c", "property": "random alloy", "of": {"alloy": "Zr1-xCrxO2", "x": 0.062}, "method": {"name": "r²SCAN on a special quasirandom cell of 48 atoms, at 0 K and without the entropy of mixing; the gap is HSE06's without spin–orbit coupling, from that cell's highest filled level to its lowest empty one", "program": "The DFT code, and icet 4.0 for the arrangement", "known_error": "In our tests on 44 magnetic insulators of 3d metals, HSE06 missed the measured gap, mostly an edge of absorption, by 0.7 eV on average, and was usually too wide."}, "notes": ["The gap is that of one small arrangement, whose outermost levels may lie on a few atoms, so it can differ in a larger cell.", "In our tests two codes' mixing energies differed by up to 1.3 meV per atom, which here would be 0.07 eV in the interaction parameter.", "Without a U, r²SCAN's gap in a compound with moments on an open d shell can be several times too narrow, or missing.", "r²SCAN can choose the wrong magnetic order for an end member, or give one to a crystal that really has none.", "The cell holds a single Cr atom, so it shows an isolated impurity and no clusters.", "The distances are means over each shared site's 7 nearest atoms."], "structure": {"cell": {"a": 5.138, "b": 5.165, "c": 5.359, "beta": 98.75}, "sites": [[{"Zr": 0.938, "Cr": 0.062}, "4e", 0.2261, 0.0405, 0.2906], ["O", "4e", 0.0499, 0.7462, 0.5306], ["O", "4e", 0.4383, 0.1854, 0.64]], "relaxed_in": "r²SCAN", "starting_structure": "one between the relaxed ZrO2 and CrO2, both begun in the structure of ZrO2, which is a measured one from the Crystallography Open Database"}, "values": {"band_gap_eV": 2.74, "mixing_energy_meV_per_atom": 15.4, "interaction_parameter_eV_per_shared_site": 0.79, "formation_energy_eV_per_atom": -3.617, "net_spin_moment_μB_per_atom": 0.04, "mean_sizes_of_spin_moments_in_atomic_spheres_μB": {"Cr": 1.67}, "density_g_per_cm3": 5.71, "volume_Å3_per_atom": 11.71, "volume_above_vegards_law_percent": 0.9, "mean_nearest_neighbour_distances_Å": {"Zr–O": 2.16, "Cr–O": 2.12}}, "ground_state": {"method": "r²SCAN", "program": "dft", "energy_above_hull_meV_per_atom": 27}, "notes_on_the_results": {"notes": ["Among measured and predicted phases the hull is of ZrO2 (P2_1/c) and CrO2 (P4_2/mnm), and lies 12 meV per atom below the end members in this structure, from which the mixing energy is taken.", "The cell's spins were started in the antiferromagnetic order that was found for CrO2. No other start was tried, so a lower state may exist, and a real alloy's spins may be disordered. The mixing energy is taken from each end member's own lowest state, which for ZrO2 has no moments.", "One atom has most of the cell's spin, so the net moment is an isolated impurity's, and tells of no order.", "The structure is the supercell's average, in ZrO2's symmetry, and the atoms lie up to 0.30 Å from its sites. A learned potential took the relaxation's first steps, and DFT finished it.", "The formation energy is relative to ω-Zr (lower in r²SCAN than its usual form), antiferromagnetic bcc Cr and O₂ molecules."]}, "run_times": {"this_property": ["r²SCAN single point, 2 runs (12 atoms): 11 s (72 k-points, spin-polarised) and 20 s (280 k-points) on 4 vCPUs (Intel Xeon).", "r²SCAN relaxation (12 atoms, 72 k-points, 5 steps): 11 s on 4 vCPUs (Intel Xeon).", "r²SCAN single point with band energies (12 atoms, 72 k-points, bands at 148 k-points): 6 s on 16 vCPUs (Intel Xeon).", "r²SCAN single point with band energies, 2 runs (12 atoms, 72 k-points): 5 s (bands at 31 k-points) and 10 s (bands at 10 k-points) on 4 vCPUs (Intel Xeon).", "The learned potential PET-OMat, first guess at the structure, which DFT may not use (12 atoms): 14 s on 4 vCPUs (AMD EPYC).", "r²SCAN single point, 15 runs (12 atoms): from 9 s (120 k-points, spin-polarised, light settings) to 30 s (150 k-points, spin-polarised, light settings) on 4 vCPUs (Intel Xeon), summing to 4.5 min.", "r²SCAN single point, 16 runs (spin-polarised): from 4 s (24 atoms, 60 k-points, light settings) to 2.6 min (48 atoms, 80 k-points) on 16 vCPUs, summing to 5.0 min.", "r²SCAN relaxation, 4 runs (spin-polarised): from 11 s (12 atoms, 150 k-points, 9 steps) to 57 s (48 atoms, 36 k-points, 5 steps) on 16 vCPUs, summing to 2.1 min.", "r²SCAN single point with band energies, 5 runs (spin-polarised): from 8 s (12 atoms, 360 k-points, bands at 17 k-points) to 4.2 min (48 atoms, 80 k-points, bands at 96 k-points) on 16 vCPUs, summing to 8.8 min.", "The learned potential PET-OMat, relaxations of the shaken end members, with the choice of their supercell (48 atoms): 41 s on 4 vCPUs (AMD EPYC).", "icet and the learned potential PET-OMat, search for a special quasirandom structure, and its relaxation to start DFT from (48 atoms): 52 s on 4 vCPUs (AMD EPYC).", "r²SCAN relaxation, unconverged (48 atoms, 36 k-points, spin-polarised, 6 steps): 4.1 min on 16 vCPUs (Intel Xeon).", "HSE06 single point with band energies (48 atoms, 18 k-points, bands at 2 k-points, spin-polarised): 6.1 min on 32 vCPUs (Intel Xeon).", "Together these used 9.1 vCPU-hours.", "Its runs, timed or not, include those on its pure end members."]}}